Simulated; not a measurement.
{"formula": "Sr2MgAu3In4", "space_group": "P-4m2", "property": "Bader charges", "method": {"name": "r²SCAN, with Bader's analysis of the density", "program": "our DFT code", "known_error": "In our tests on over 100 crystals, our DFT code's and VASP's mean charges of an element differed by 0.01 e in the median, and by about 0.3 e at most, in perchlorates, where our DFT code's match a calculation with all the electrons."}, "notes": ["Sites are numbered by element in the order of the structure's list, and are given only where an element's atoms differ by 0.05 e or more.", "A Bader charge is not an oxidation state: in a salt it's usually smaller, and in an alloy it also counts how the atoms share the space.", "Our own script averages the atoms' charges, and gives any maximum of the density on a bond between two like atoms of a non-metal or metalloid to those atoms.", "Electrons between the atoms, as in an electride, count as an atom's unless the density has a maximum there.", "The values leave out spin–orbit coupling."], "structure": {"cell": {"a": 4.517, "c": 12.344}, "sites": [["Sr", "2g", 0, 0.5, 0.2585], ["Mg", "1a", 0, 0, 0], ["Au", "1b", 0.5, 0.5, 0], ["Au", "2g", 0, 0.5, 0.6378], ["In", "1c", 0.5, 0.5, 0.5], ["In", "1d", 0, 0, 0.5], ["In", "2g", 0, 0.5, 0.8582]], "relaxed_in": "r²SCAN", "starting_structure": "a calculated one from the Alexandria database"}, "values": {"mean_charges_e": {"Sr": 1.42, "Mg": 1.43, "Au": -1.28, "In": -0.1}, "charges_of_unlike_sites_e": {"Au1": -1.32, "Au2": -1.27, "In1": 0.32, "In2": 0.32, "In3": -0.53}, "mean_basin_volumes_Å3": {"Sr": 20.5, "Mg": 8.3, "Au": 31.5, "In": 27.0}}, "ground_state": {"method": "r²SCAN", "program": "our DFT code", "energy_above_hull_meV_per_atom": 64, "magnetic_order": "none"}, "run_times": {"this_property": ["Our DFT code, r²SCAN single point with Bader charges (10 atoms, 384 k-points): 42 s on 4 vCPUs (AMD EPYC)."]}}